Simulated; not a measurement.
{"formula": "CsScTeSe", "space_group": "R3m", "property": "refractive index and optical absorption", "method": {"name": "r²SCAN+rVV10 by independent particles, moved to HSE06's gap, without excitons, local fields, phonons or spin–orbit coupling", "program": "dft", "known_error": "In our tests on 54 crystals with direct gaps over 1.2 eV, it missed the refractive index measured below the gap by 3% on average, while Abbe numbers were about a quarter too high, and absorption near the edge was often only half the measured."}, "notes": ["If p, d or f levels of Te form a band edge, spin–orbit coupling mixes them, which can brighten a weak or forbidden transition, though not one that parity forbids, and can shrink the spread between polarisations.", "The onsets share the error of HSE06's gap. In our tests on 150 semiconductors to which it gave 1 to 4 eV, HSE06 missed the measured gap by 0.3 eV on average, and was up to about 1 eV too narrow in ionic ones.", "The remaining notes are on the crystal's structure and ground state.", "Without spin–orbit coupling, a narrow gap in r²SCAN+rVV10 of a compound of Sb, Te, Hg or Tl can be too wide as well as too narrow.", "With spin–orbit coupling a gap in r²SCAN+rVV10 is usually too narrow, so it needn't be nearer the real one than the gap without."], "caution": "Some of these results are doubtful; see the notes after them.", "values": {"refractive_index_at_long_wavelengths": 2.58, "electronic_permittivity": 6.67, "refractive_index_at_589_nm": 3.11, "refractive_index_at_589_nm_by_polarisation": {"across c": 3.29, "along c": 2.71}, "birefringence_at_long_wavelengths": 0.167, "birefringence_at_589_nm": 0.575, "abbe_number": null, "onset_of_direct_absorption_at_1_per_μm_eV": 2.22, "onset_above_band_gap_eV": 0.61, "onset_of_direct_absorption_at_10_per_μm_eV": 2.3, "direct_absorption_at_589_nm_per_μm": 0, "efficiency_of_an_ideal_solar_cell_0.5_μm_thick_by_direct_absorption_percent": 12.7}, "structure": {"cell": {"a": 4.148, "c": 25.701}, "sites": [["Cs", "3a", 0, 0, 0], ["Sc", "3a", 0, 0, 0.1778], ["Te", "3a", 0, 0, 0.7785], ["Se", "3a", 0, 0, 0.5653]], "relaxed_in": "r²SCAN+rVV10", "starting_structure": "a calculated one from the Alexandria database"}, "ground_state": {"method": "r²SCAN+rVV10", "program": "dft", "energy_above_hull_meV_per_atom": 20, "magnetic_order": "none"}, "notes_on_the_results": {"notes": ["Every transition is moved up by 0.46 eV, which makes the least direct gap 2.11 eV, as in HSE06. The band gap in HSE06 is 1.62 eV, and without phonons nothing is absorbed between the two.", "The transition across r²SCAN+rVV10's least direct gap, at Γ, is weak: its Kane energy 2|p|²/m is 0.31 eV, as a mean over polarisations (0.47 across c and 0.00 along c). That is summed over the 2 transitions within about 0.03 eV of the lowest. The first transition at that point whose mean Kane energy is 1 eV or more lies 0.16 eV higher.", "Some polarisation reaches 1 per μm at 2.22 eV, and at 2.66 eV all of them do, a spread of 0.44 eV. By axis, it is first reached at 2.22 eV across c and 2.66 eV along c.", "Up to 9 eV, the mean ε₂, smoothed by 0.1 eV, has peaks of 6.9 at 2.8 eV, 8.7 at 4.3 eV and 6.2 at 6.2 eV.", "The mean index rises by 0.3710 from 656 to 486 nm, for an Abbe number of 5.7, which doesn't count, since the crystal absorbs at or near those wavelengths.", "Sunlight (AM1.5G) offers 24.9 mA/cm² above the band gap of 1.62 eV, of which a film 500 nm thick on a mirror, with no reflection at its front, absorbs 10.6 by direct transitions. With only the radiative loss of a perfect absorber with that gap, a film's efficiency would be 12.7%. With so indirect a gap a real film also absorbs with a phonon's help, as silicon does, and could be far more efficient.", "Spin–orbit coupling, which is left out, narrows the least direct gap by 0.27 eV, and may move the onsets by as much. The absorption at 589 nm could then be much stronger."]}, "run_times": {"this_property": ["HSE06 single point with band energies (4 atoms, 196 k-points, bands at 2 k-points): 52 s on 16 vCPUs (Intel Xeon).", "r²SCAN+rVV10 single point with independent-particle optics (4 atoms, 196 k-points, 54 bands, k·p interpolation between the k-points): 20 s on 4 vCPUs (Intel Xeon).", "r²SCAN+rVV10 single point with independent-particle optics (4 atoms, 196 k-points, 1 k-point for the optics, 14 empty bands): 15 s on 4 vCPUs (Intel Xeon).", "Together these used 16 vCPU-minutes."]}}